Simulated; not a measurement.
{"material": "PtCoO₂ on 4H-SiC(000-1)", "family": "contacts to silicon carbide", "design": {"semiconductor": "4H-SiC", "face": "(000-1)", "contact": "PtCoO2"}, "name": "PtCoO₂ on 4H-SiC(000-1)", "semiconductor": "4H-SiC", "semiconductor_face": "(000-1)", "contact": "PtCoO2", "contact_structure": "delafossite", "contact_space_group": "R-3m", "spin": "none, so any magnetic order is left out", "terminating_element": null, "segregated_element": null, "method": "Periodic cells of alternating semiconductor and contact, each with two interfaces and its own orientation of the contact, which takes the strain. The learned potential PET-MAD chose each cell's endings and arrangement. Our DFT code then relaxed all but the semiconductor's middle in r²SCAN (PAW, 480 eV). A barrier joins r²SCAN's Fermi level to the bulk's HSE06 band edges through the electrostatic potential in that middle, with spin–orbit coupling in the valence edge. It is the named face's, and the interface energy is the mean of that face's and the opposite one's. The interface energy is against the bulk semiconductor and the strained contact, whose strain energy is the learned potential's, at the chemical potentials given, which are in the middle of any range that is left free, and against the pure element for any added atoms. That with no reservoir has each cell at the potentials that favour it least, of those that the two crystals allow. A relaxation has settled once its forces are under 0.12 eV/Å and the next step promises under 0.03 eV, or once they are under 0.35 eV/Å and two steps have gained under 0.03 eV.", "check_against_measurements": {"summary": "This method failed its comparison with measurements on such contacts. Against 8 published barriers of cleanly laid or reacted contacts on bare 6H-SiC, it was 0.39 eV off (root mean square), and 0.18 eV too high on average. Seven more, on oxygen-covered 3C-SiC, were 0.71 eV too low. Over all 15, the difference between two contacts was 0.51 eV off, which is worse than the 0.41 eV of predicting none, and had the right sign in only 12 of 23 pairs that differ by 0.2 eV or more. Most compounds, and interface energies, are unchecked. The calculated gaps are 0.11 to 0.14 eV under the measured ones in Hara's thesis (Kyoto University). So these values are this method's, and aren't known to be a real contact's.", "properties": {}}, "notes": ["on this polar face the barrier is rough, as the potential's slope in the semiconductor's middle is followed in a straight line to the face", "every interface is clean and at 0 K; the search lets the outer 3 to 4 Å of each crystal mix, which for a reactive metal can take up most or all of the contact, as that may be only 11 Å thick", "the search is short and can miss the lowest arrangement, and the barriers have no image lowering or band bending", "the k-mesh is shifted to leave out the zone's centre, so states at a band's very edge aren't sampled; a negative barrier means that the Fermi level lies in the band, and its size is rough", "VASP supplied the band edges' small steps from the k-mesh to the true extrema, and the spin–orbit shift", "the search could add or remove outer atoms, so the element that meets the contact needn't be the one that usually ends this face"], "caution": "Some of these results are doubtful; see the notes after them.", "electron_barrier_eV": 1.58, "hole_barrier_eV": 1.56, "hse06_band_gap_eV": 3.14, "interface_energy_J_per_m2": -2.64, "interface_energy_with_no_reservoir_J_per_m2": 0.08, "values_are": "means over the cells", "cells_without_a_result": 0, "barrier_standard_error_eV": 0.19, "barrier_standard_error_is": "from the 0.27 eV by which such a contact's cells usually scatter", "chemical_potentials_against_the_elements_eV": {"Si": -0.36, "C": -0.36, "Pt": -1.44, "Co": -1.44, "O": -0.72}, "cells": [{"contact_face": "(0001)", "contact_strains_percent": [-5.6, -5.6], "area_angstrom2": 24.6, "formula": "C23Co12O25Pt8Si27", "electron_barrier_eV": 1.66, "hole_barrier_eV": 1.47, "interface_energy_J_per_m2": -3.24, "rough_electron_barrier_at_the_opposite_face_eV": -0.87, "k_mesh": [6, 6, 1], "largest_force_eV_per_angstrom": 0.187, "relaxation_settled": true, "thickest_mixed_layer_angstrom": 2.2, "contact_atoms": 45, "contact_atoms_over_3.6_angstrom_from_the_semiconductors": 25, "structure_from_the_learned_potential": {"lattice_angstrom": [[4.614, 2.664, 0.0], [-4.614, 2.664, 0.0], [1.714, -1.039, 39.453]], "species": ["Co", "Co", "O", "O", "O", "O", "Co", "Co", "O", "O", "O", "Si", "Si", "Si", "C", "C", "O", "Si", "Si", "Si", "C", "C", "C", "Si", "Si", "Si", "C", "C", "C", "Si", "Si", "Si", "C", "C", "C", "Si", "Si", "Si", "C", "C", "C", "Si", "Si", "Si", "C", "C", "C", "Si", "Si", "Si", "C", "C", "C", "Si", "Si", "Si", "C", "C", "C", "O", "Si", "Si", "O", "O", "O", "O", "Si", "O", "O", "O", "O", "Co", "Co", "Co", "Co", "Pt", "Pt", "Pt", "Pt", "O", "O", "O", "O", "Co", "Co", "Co", "Co", "O", "O", "O", "O", "Pt", "Pt", "Pt", "Pt"], "cartesian_positions_angstrom": [[0.166, 0.828, -14.941], [-2.177, 2.186, -14.928], [1.0, 2.325, -14.175], [-1.298, 3.652, -14.168], [-1.303, 0.979, -13.945], [-3.631, 2.298, -13.832], [2.49, 2.232, -13.21], [0.156, 3.506, -13.091], [1.603, 3.367, -11.847], [-0.695, 4.684, -11.722], [-0.612, 2.113, -11.667], [-0.207, 0.642, -10.871], [-1.455, 2.776, -10.374], [1.584, 2.87, -10.332], [1.532, 1.014, -9.997], [-1.566, 1.05, -9.633], [0.033, 3.414, -9.547], [-3.095, 3.559, -7.946], [-1.521, 0.908, -7.817], [0.008, 3.545, -7.762], [-1.55, 4.43, -7.305], [-3.082, 1.801, -7.281], [0.024, 1.773, -7.247], [0.013, 1.77, -5.33], [1.535, 4.452, -5.342], [-1.547, 4.435, -5.349], [1.543, 0.888, -4.729], [-1.54, 0.888, -4.75], [-0.002, 3.553, -4.745], [1.538, 0.888, -2.832], [-1.538, 0.888, -2.832], [0.0, 3.552, -2.832], [-1.538, 2.664, -2.209], [0.0, 0.0, -2.209], [1.538, 2.664, -2.209], [-1.538, 2.664, -0.315], [0.0, 0.0, -0.315], [1.538, 2.664, -0.315], [1.538, 0.888, 0.315], [-1.538, 0.888, 0.315], [0.0, 3.552, 0.315], [1.538, 0.888, 2.203], [-1.538, 0.888, 2.203], [0.0, 3.552, 2.203], [0.0, 1.776, 2.826], [1.538, 4.44, 2.826], [-1.538, 4.44, 2.826], [0.007, 1.757, 4.719], [1.54, 4.451, 4.732], [-1.546, 4.443, 4.721], [1.552, 0.903, 5.417], [-1.543, 0.896, 5.364], [-0.009, 3.523, 5.279], [-0.007, 3.545, 7.126], [-1.56, 0.916, 7.259], [1.566, 0.959, 7.367], [-4.604, 2.636, 7.693], [1.489, 2.792, 7.947], [-1.478, 2.669, 7.984], [-0.076, 4.71, 8.988], [1.055, 3.632, 9.741], [-1.342, 2.43, 9.912], [-2.828, 2.272, 10.436], [-0.565, 1.147, 10.563], [1.857, 2.424, 10.616], [-0.507, 3.601, 10.807], [3.363, 2.47, 11.164], [3.412, 2.448, 12.842], [1.093, 1.112, 13.103], [1.089, 3.783, 13.109], [-1.231, 2.444, 13.119], [1.862, 2.447, 14.014], [-0.445, 1.113, 14.016], [-0.451, 3.78, 14.018], [-2.762, 2.448, 14.058], [0.321, 2.446, 16.08], [-1.984, 3.781, 16.128], [2.63, 3.775, 16.127], [0.318, 5.11, 16.131], [0.318, 2.448, 18.231], [-1.99, 3.778, 18.255], [2.628, 3.784, 18.262], [0.322, 5.116, 18.262], [1.855, 2.449, 19.28], [-0.449, 3.78, 19.279], [-0.449, 1.119, 19.293], [-2.757, 2.449, 19.3], [3.388, 2.436, 20.298], [1.079, 3.766, 20.302], [1.096, 1.134, 20.302], [-1.208, 2.466, 20.302], [-1.218, 2.466, 22.501], [1.086, 1.133, 22.517], [1.102, 3.813, 22.534], [3.404, 2.482, 22.537]]}, "structure_relaxed_in_r2scan": {"lattice_angstrom": [[4.614, 2.664, 0.0], [-4.614, 2.664, 0.0], [1.755, -0.988, 39.607]], "species": ["Co", "Co", "O", "O", "O", "O", "Co", "Co", "O", "O", "O", "Si", "Si", "Si", "C", "C", "O", "Si", "Si", "Si", "C", "C", "C", "Si", "Si", "Si", "C", "C", "C", "Si", "Si", "Si", "C", "C", "C", "Si", "Si", "Si", "C", "C", "C", "Si", "Si", "Si", "C", "C", "C", "Si", "Si", "Si", "C", "C", "C", "Si", "Si", "Si", "C", "C", "C", "O", "Si", "Si", "O", "O", "O", "O", "Si", "O", "O", "O", "O", "Co", "Co", "Co", "Co", "Pt", "Pt", "Pt", "Pt", "O", "O", "O", "O", "Co", "Co", "Co", "Co", "O", "O", "O", "O", "Pt", "Pt", "Pt", "Pt"], "cartesian_positions_angstrom": [[0.085, 0.726, -14.996], [-2.231, 2.078, -14.969], [0.932, 2.201, -14.218], [-1.387, 3.507, -14.141], [-1.368, 0.864, -13.979], [-3.71, 2.196, -13.902], [2.412, 2.125, -13.256], [0.117, 3.407, -13.148], [1.582, 3.351, -11.87], [-0.759, 4.548, -11.513], [-0.598, 2.05, -11.697], [-0.239, 0.637, -10.801], [-1.393, 2.937, -10.5], [1.621, 2.906, -10.354], [1.536, 1.05, -9.969], [-1.577, 1.142, -9.624], [0.074, 3.434, -9.506], [-3.085, 3.568, -7.972], [-1.52, 0.937, -7.838], [0.021, 3.552, -7.776], [-1.535, 4.445, -7.3], [-3.079, 1.811, -7.254], [0.029, 1.786, -7.229], [0.02, 1.776, -5.341], [1.538, 4.465, -5.348], [-1.542, 4.441, -5.365], [1.548, 0.898, -4.717], [-1.536, 0.894, -4.747], [0.002, 3.559, -4.737], [1.538, 0.888, -2.832], [-1.538, 0.888, -2.832], [0.0, 3.552, -2.832], [-1.538, 2.664, -2.209], [0.0, 0.0, -2.209], [1.538, 2.664, -2.209], [-1.538, 2.664, -0.315], [0.0, 0.0, -0.315], [1.538, 2.664, -0.315], [1.538, 0.888, 0.315], [-1.538, 0.888, 0.315], [0.0, 3.552, 0.315], [1.538, 0.888, 2.203], [-1.538, 0.888, 2.203], [0.0, 3.552, 2.203], [0.0, 1.776, 2.826], [1.538, 4.44, 2.826], [-1.538, 4.44, 2.826], [0.011, 1.77, 4.725], [1.539, 4.458, 4.736], [-1.542, 4.451, 4.725], [1.559, 0.911, 5.405], [-1.542, 0.907, 5.35], [-0.008, 3.535, 5.28], [-0.013, 3.552, 7.14], [-1.573, 0.924, 7.251], [1.572, 0.97, 7.368], [-4.61, 2.654, 7.672], [1.487, 2.793, 7.95], [-1.482, 2.67, 7.971], [-0.082, 4.725, 8.961], [1.047, 3.638, 9.746], [-1.349, 2.426, 9.905], [-2.84, 2.285, 10.418], [-0.577, 1.142, 10.55], [1.844, 2.441, 10.622], [-0.516, 3.614, 10.77], [3.348, 2.477, 11.175], [3.412, 2.444, 12.833], [1.096, 1.103, 13.075], [1.096, 3.774, 13.079], [-1.221, 2.434, 13.09], [1.856, 2.437, 14.004], [-0.436, 1.11, 14.008], [-0.441, 3.767, 14.006], [-2.757, 2.44, 14.034], [0.322, 2.44, 16.12], [-1.983, 3.773, 16.134], [2.631, 3.77, 16.136], [0.323, 5.104, 16.142], [0.314, 2.433, 18.257], [-1.993, 3.765, 18.277], [2.627, 3.776, 18.289], [0.322, 5.107, 18.288], [1.855, 2.436, 19.308], [-0.453, 3.769, 19.307], [-0.449, 1.109, 19.321], [-2.755, 2.442, 19.326], [3.387, 2.428, 20.321], [1.079, 3.758, 20.323], [1.093, 1.12, 20.338], [-1.211, 2.451, 20.338], [-1.218, 2.444, 22.565], [1.082, 1.112, 22.57], [1.111, 3.807, 22.582], [3.414, 2.475, 22.606]]}}, {"contact_face": "(0001)", "contact_strains_percent": [-3.9, -3.9], "area_angstrom2": 57.4, "formula": "C56Co18O47Pt18Si64", "electron_barrier_eV": 1.5, "hole_barrier_eV": 1.64, "interface_energy_J_per_m2": -2.03, "rough_electron_barrier_at_the_opposite_face_eV": 1.66, "k_mesh": [4, 4, 1], "largest_force_eV_per_angstrom": 0.302, "relaxation_settled": true, "thickest_mixed_layer_angstrom": 1.6, "contact_atoms": 83, "contact_atoms_over_3.6_angstrom_from_the_semiconductors": 40, "structure_from_the_learned_potential": {"lattice_angstrom": [[6.152, 5.327, 0.0], [-7.689, 2.664, 0.0], [2.735, 2.07, 36.064]], "species": ["Co", "Co", "Co", "O", "O", "O", "O", "O", "O", "O", "O", "O", "Co", "Co", "Co", "Co", "Co", "Co", "O", "Si", "O", "O", "O", "O", "O", "O", "O", "O", "Si", "Si", "Si", "Si", "Si", "Si", "Si", "C", "C", "C", "C", "C", "C", "C", "Si", "Si", "Si", "Si", "Si", "Si", "Si", "C", "C", "C", "C", "C", "C", "C", "Si", "Si", "Si", "Si", "Si", "Si", "Si", "C", "C", "C", "C", "C", "C", "C", "Si", "Si", "Si", "Si", "Si", "Si", "Si", "C", "C", "C", "C", "C", "C", "C", "Si", "Si", "Si", "Si", "Si", "Si", "Si", "C", "C", "C", "C", "C", "C", "C", "Si", "Si", "Si", "Si", "Si", "Si", "Si", "C", "C", "C", "C", "C", "C", "C", "Si", "Si", "Si", "Si", "Si", "Si", "Si", "C", "C", "C", "C", "C", "C", "C", "Si", "Si", "Si", "Si", "Si", "Si", "Si", "C", "C", "C", "C", "C", "C", "C", "O", "O", "Si", "Si", "Si", "Si", "Si", "O", "O", "O", "O", "O", "O", "Si", "Si", "O", "O", "O", "Pt", "Pt", "Pt", "Pt", "Pt", "Pt", "Pt", "Pt", "Pt", "O", "O", "O", "O", "O", "O", "O", "O", "O", "Co", "Co", "Co", "Co", "Co", "Co", "Co", "Co", "Co", "O", "O", "O", "O", "O", "O", "O", "O", "O", "Pt", "Pt", "Pt", "Pt", "Pt", "Pt", "Pt", "Pt", "Pt"], "cartesian_positions_angstrom": [[0.504, 1.556, -15.036], [-0.446, 6.731, -15.055], [-4.182, 3.314, -14.901], [-3.33, 1.645, -14.799], [-3.989, 5.136, -14.674], [-1.395, 3.763, -14.38], [1.107, 3.075, -14.308], [0.663, 5.455, -14.4], [-0.929, 1.064, -14.077], [-1.892, 6.533, -14.072], [-5.986, 3.03, -14.101], [3.268, 4.69, -14.116], [-2.093, 2.279, -13.529], [-2.51, 4.95, -13.538], [2.125, 5.847, -13.379], [2.616, 3.243, -13.302], [0.018, 4.126, -13.251], [4.776, 4.966, -13.077], [-3.432, 3.44, -13.162], [-6.142, 3.163, -12.509], [1.577, 4.43, -12.232], [-3.396, 5.917, -12.1], [-0.999, 2.742, -12.074], [3.46, 5.965, -11.996], [1.828, 2.028, -11.982], [-0.72, 5.301, -11.971], [-7.592, 2.727, -11.884], [-5.033, 2.187, -11.874], [-3.107, 5.433, -10.489], [-1.441, 2.678, -10.49], [-0.089, 5.299, -10.452], [3.086, 5.414, -10.432], [1.582, 2.632, -10.365], [-4.635, 2.577, -10.292], [6.138, 5.335, -10.196], [-3.065, 3.571, -9.963], [3.069, 3.601, -9.804], [0.043, 3.541, -9.78], [1.512, 6.157, -9.748], [-1.576, 6.22, -9.717], [-1.533, 0.931, -9.722], [-6.135, 3.539, -9.667], [-3.066, 3.566, -7.95], [3.078, 3.573, -7.89], [0.017, 3.544, -7.885], [1.527, 6.187, -7.865], [-1.553, 6.211, -7.846], [-1.542, 0.912, -7.847], [-6.143, 3.548, -7.806], [-3.092, 1.796, -7.279], [-4.59, 4.452, -7.274], [-1.536, 4.425, -7.276], [4.605, 4.453, -7.242], [-0.003, 7.088, -7.232], [1.54, 4.428, -7.236], [0.004, 1.782, -7.227], [0.0, 1.781, -5.34], [1.54, 4.437, -5.347], [-4.601, 4.445, -5.36], [4.609, 4.445, -5.348], [-3.082, 1.787, -5.364], [-1.54, 4.434, -5.363], [-0.0, 7.097, -5.342], [-6.145, 3.554, -4.726], [3.076, 3.551, -4.72], [-3.074, 3.553, -4.724], [-1.542, 6.212, -4.725], [-1.543, 0.894, -4.724], [-0.002, 3.556, -4.72], [1.541, 6.215, -4.723], [-6.152, 3.552, -2.832], [3.076, 3.552, -2.832], [-3.076, 3.552, -2.832], [-1.538, 6.215, -2.832], [-1.538, 0.888, -2.832], [0.0, 3.552, -2.832], [1.538, 6.215, -2.832], [-4.614, 2.664, -2.209], [-3.076, 5.327, -2.209], [-1.538, 2.664, -2.209], [0.0, 5.327, -2.209], [0.0, 0.0, -2.209], [1.538, 2.664, -2.209], [3.076, 5.327, -2.209], [-4.614, 2.664, -0.315], [-3.076, 5.327, -0.315], [-1.538, 2.664, -0.315], [0.0, 5.327, -0.315], [0.0, 0.0, -0.315], [1.538, 2.664, -0.315], [3.076, 5.327, -0.315], [-6.152, 3.552, 0.315], [3.076, 3.552, 0.315], [-3.076, 3.552, 0.315], [-1.538, 6.215, 0.315], [-1.538, 0.888, 0.315], [0.0, 3.552, 0.315], [1.538, 6.215, 0.315], [-6.152, 3.552, 2.203], [3.076, 3.552, 2.203], [-3.076, 3.552, 2.203], [-1.538, 6.215, 2.203], [-1.538, 0.888, 2.203], [0.0, 3.552, 2.203], [1.538, 6.215, 2.203], [0.0, 1.776, 2.826], [1.538, 4.44, 2.826], [-4.614, 4.44, 2.826], [4.614, 4.44, 2.826], [-3.076, 1.776, 2.826], [-1.538, 4.44, 2.826], [0.0, 7.103, 2.826], [0.001, 1.767, 4.717], [1.536, 4.435, 4.724], [-4.618, 4.426, 4.73], [4.615, 4.44, 4.726], [-3.072, 1.778, 4.723], [-1.546, 4.45, 4.717], [0.01, 7.108, 4.705], [-6.158, 3.536, 5.371], [3.071, 3.531, 5.366], [-3.076, 3.548, 5.377], [-1.512, 6.24, 5.323], [-1.535, 0.894, 5.365], [-0.021, 3.546, 5.33], [1.542, 6.22, 5.349], [-0.037, 3.535, 7.196], [1.547, 6.214, 7.232], [3.076, 3.539, 7.258], [-1.551, 0.887, 7.255], [-1.498, 6.244, 7.205], [-3.084, 3.53, 7.277], [-6.176, 3.518, 7.276], [-3.0, 5.339, 7.758], [1.491, 2.643, 7.81], [3.063, 5.3, 7.821], [0.02, 5.294, 7.825], [-4.634, 2.67, 7.94], [-1.55, 2.656, 7.965], [-0.03, 0.013, 7.968], [-2.348, 5.639, 9.038], [1.052, 2.503, 9.193], [0.161, 5.246, 9.666], [3.188, 5.152, 9.694], [5.46, 5.322, 9.819], [-4.573, 2.582, 9.853], [-1.74, 2.701, 9.878], [3.315, 3.27, 10.041], [-3.175, 1.526, 10.062], [-3.146, 3.676, 10.113], [0.41, 6.756, 10.177], [1.622, 4.686, 10.16], [-0.849, 4.167, 10.496], [1.843, 2.74, 10.628], [-2.921, 5.324, 10.634], [-0.695, 1.54, 10.638], [-5.494, 3.688, 10.807], [-1.874, 6.776, 10.945], [3.571, 5.063, 12.85], [1.6, 3.232, 12.84], [-3.437, 5.086, 12.873], [-3.037, 2.376, 12.902], [1.071, 5.973, 12.903], [-0.527, 1.511, 12.898], [-0.919, 4.167, 12.892], [-5.54, 3.331, 12.911], [-1.532, 6.89, 12.963], [-5.577, 3.304, 14.937], [-0.451, 1.52, 14.949], [-1.471, 6.874, 14.949], [-2.998, 2.408, 15.018], [3.662, 5.065, 15.035], [-3.546, 5.072, 15.008], [1.096, 5.95, 14.981], [1.604, 3.295, 14.999], [-0.954, 4.165, 14.936], [-4.043, 3.592, 15.983], [1.087, 1.82, 16.002], [0.064, 7.154, 15.963], [-1.462, 2.698, 15.995], [5.198, 5.375, 16.003], [-1.985, 5.372, 15.945], [2.633, 6.25, 15.996], [3.133, 3.591, 16.011], [0.581, 4.467, 15.985], [-2.485, 3.896, 16.933], [-5.09, 4.76, 16.98], [-4.573, 2.088, 16.957], [0.079, 2.988, 17.073], [-7.1, 3.007, 17.045], [-0.428, 5.68, 16.927], [-1.979, 1.225, 17.031], [-2.978, 6.555, 16.954], [2.085, 4.794, 16.986], [-7.16, 2.9, 19.198], [-2.038, 1.238, 19.163], [-3.06, 6.541, 19.073], [-4.54, 2.166, 19.101], [2.13, 4.74, 19.15], [-5.085, 4.765, 19.158], [-0.427, 5.668, 19.026], [-0.029, 3.07, 19.215], [-2.531, 3.925, 19.052]]}, "structure_relaxed_in_r2scan": {"lattice_angstrom": [[6.152, 5.327, 0.0], [-7.689, 2.664, 0.0], [2.688, 2.036, 36.07]], "species": ["Co", "Co", "Co", "O", "O", "O", "O", "O", "O", "O", "O", "O", "Co", "Co", "Co", "Co", "Co", "Co", "O", "Si", "O", "O", "O", "O", "O", "O", "O", "O", "Si", "Si", "Si", "Si", "Si", "Si", "Si", "C", "C", "C", "C", "C", "C", "C", "Si", "Si", "Si", "Si", "Si", "Si", "Si", "C", "C", "C", "C", "C", "C", "C", "Si", "Si", "Si", "Si", "Si", "Si", "Si", "C", "C", "C", "C", "C", "C", "C", "Si", "Si", "Si", "Si", "Si", "Si", "Si", "C", "C", "C", "C", "C", "C", "C", "Si", "Si", "Si", "Si", "Si", "Si", "Si", "C", "C", "C", "C", "C", "C", "C", "Si", "Si", "Si", "Si", "Si", "Si", "Si", "C", "C", "C", "C", "C", "C", "C", "Si", "Si", "Si", "Si", "Si", "Si", "Si", "C", "C", "C", "C", "C", "C", "C", "Si", "Si", "Si", "Si", "Si", "Si", "Si", "C", "C", "C", "C", "C", "C", "C", "O", "O", "Si", "Si", "Si", "Si", "Si", "O", "O", "O", "O", "O", "O", "Si", "Si", "O", "O", "O", "Pt", "Pt", "Pt", "Pt", "Pt", "Pt", "Pt", "Pt", "Pt", "O", "O", "O", "O", "O", "O", "O", "O", "O", "Co", "Co", "Co", "Co", "Co", "Co", "Co", "Co", "Co", "O", "O", "O", "O", "O", "O", "O", "O", "O", "Pt", "Pt", "Pt", "Pt", "Pt", "Pt", "Pt", "Pt", "Pt"], "cartesian_positions_angstrom": [[0.535, 1.562, -15.026], [-0.443, 6.765, -15.045], [-4.22, 3.322, -14.938], [-3.297, 1.677, -14.817], [-4.002, 5.11, -14.61], [-1.417, 3.786, -14.38], [1.101, 3.096, -14.305], [0.662, 5.49, -14.388], [-0.94, 1.084, -14.126], [-1.944, 6.526, -14.149], [-6.02, 3.027, -14.067], [3.248, 4.69, -14.137], [-2.092, 2.29, -13.533], [-2.526, 4.949, -13.516], [2.128, 5.874, -13.385], [2.61, 3.252, -13.295], [0.011, 4.15, -13.268], [4.782, 4.974, -13.105], [-3.444, 3.429, -13.138], [-6.131, 3.171, -12.487], [1.573, 4.47, -12.254], [-3.396, 5.931, -12.091], [-0.998, 2.742, -12.079], [3.458, 5.981, -12.003], [1.84, 2.037, -11.968], [-0.75, 5.295, -11.978], [-7.591, 2.73, -11.904], [-5.038, 2.17, -11.874], [-3.113, 5.435, -10.478], [-1.441, 2.678, -10.492], [-0.091, 5.298, -10.462], [3.082, 5.411, -10.434], [1.582, 2.632, -10.347], [-4.63, 2.569, -10.295], [6.135, 5.328, -10.213], [-3.066, 3.57, -9.956], [3.065, 3.602, -9.784], [0.045, 3.543, -9.772], [1.51, 6.152, -9.742], [-1.576, 6.222, -9.717], [-1.528, 0.928, -9.726], [-6.138, 3.531, -9.671], [-3.065, 3.561, -7.946], [3.076, 3.575, -7.882], [0.016, 3.551, -7.884], [1.528, 6.185, -7.868], [-1.554, 6.21, -7.851], [-1.54, 0.909, -7.853], [-6.144, 3.546, -7.81], [-3.091, 1.79, -7.269], [-4.59, 4.451, -7.264], [-1.537, 4.427, -7.27], [4.607, 4.453, -7.236], [-0.003, 7.085, -7.231], [1.539, 4.43, -7.233], [0.004, 1.786, -7.226], [0.002, 1.782, -5.343], [1.538, 4.438, -5.352], [-4.602, 4.441, -5.355], [4.609, 4.443, -5.348], [-3.078, 1.784, -5.361], [-1.538, 4.432, -5.365], [-0.002, 7.096, -5.346], [-6.148, 3.55, -4.722], [3.073, 3.552, -4.719], [-3.071, 3.552, -4.722], [-1.542, 6.208, -4.722], [-1.539, 0.892, -4.721], [0.001, 3.557, -4.717], [1.54, 6.215, -4.721], [-6.152, 3.552, -2.832], [3.076, 3.552, -2.832], [-3.076, 3.552, -2.832], [-1.538, 6.215, -2.832], [-1.538, 0.888, -2.832], [0.0, 3.552, -2.832], [1.538, 6.215, -2.832], [-4.614, 2.664, -2.209], [-3.076, 5.327, -2.209], [-1.538, 2.664, -2.209], [0.0, 5.327, -2.209], [0.0, 0.0, -2.209], [1.538, 2.664, -2.209], [3.076, 5.327, -2.209], [-4.614, 2.664, -0.315], [-3.076, 5.327, -0.315], [-1.538, 2.664, -0.315], [0.0, 5.327, -0.315], [0.0, 0.0, -0.315], [1.538, 2.664, -0.315], [3.076, 5.327, -0.315], [-6.152, 3.552, 0.315], [3.076, 3.552, 0.315], [-3.076, 3.552, 0.315], [-1.538, 6.215, 0.315], [-1.538, 0.888, 0.315], [0.0, 3.552, 0.315], [1.538, 6.215, 0.315], [-6.152, 3.552, 2.203], [3.076, 3.552, 2.203], [-3.076, 3.552, 2.203], [-1.538, 6.215, 2.203], [-1.538, 0.888, 2.203], [0.0, 3.552, 2.203], [1.538, 6.215, 2.203], [0.0, 1.776, 2.826], [1.538, 4.44, 2.826], [-4.614, 4.44, 2.826], [4.614, 4.44, 2.826], [-3.076, 1.776, 2.826], [-1.538, 4.44, 2.826], [0.0, 7.103, 2.826], [0.002, 1.772, 4.719], [1.537, 4.434, 4.723], [-4.617, 4.432, 4.731], [4.618, 4.435, 4.727], [-3.072, 1.779, 4.722], [-1.548, 4.455, 4.718], [0.015, 7.11, 4.703], [-6.156, 3.539, 5.364], [3.071, 3.536, 5.366], [-3.078, 3.549, 5.376], [-1.506, 6.244, 5.33], [-1.534, 0.89, 5.365], [-0.023, 3.552, 5.33], [1.545, 6.217, 5.35], [-0.042, 3.543, 7.193], [1.554, 6.204, 7.24], [3.08, 3.556, 7.267], [-1.553, 0.89, 7.261], [-1.489, 6.254, 7.213], [-3.082, 3.532, 7.273], [-6.17, 3.524, 7.263], [-2.997, 5.345, 7.751], [1.487, 2.651, 7.794], [3.066, 5.306, 7.854], [0.018, 5.295, 7.83], [-4.635, 2.668, 7.927], [-1.546, 2.665, 7.966], [-0.021, 0.023, 7.964], [-2.331, 5.671, 9.02], [1.048, 2.483, 9.177], [0.153, 5.246, 9.654], [3.199, 5.158, 9.788], [5.497, 5.355, 9.809], [-4.571, 2.595, 9.82], [-1.748, 2.713, 9.858], [3.319, 3.263, 9.996], [-3.179, 1.545, 10.068], [-3.151, 3.694, 10.086], [0.447, 6.744, 10.178], [1.594, 4.657, 10.155], [-0.863, 4.185, 10.525], [1.845, 2.759, 10.604], [-2.908, 5.343, 10.604], [-0.695, 1.572, 10.655], [-5.478, 3.694, 10.79], [-1.84, 6.787, 10.91], [3.553, 5.087, 12.623], [1.603, 3.247, 12.807], [-3.418, 5.113, 12.826], [-3.044, 2.402, 12.858], [1.08, 5.986, 12.877], [-0.52, 1.534, 12.88], [-0.928, 4.191, 12.874], [-5.542, 3.353, 12.88], [-1.546, 6.914, 12.928], [-5.562, 3.323, 14.889], [-0.447, 1.538, 14.904], [-1.479, 6.894, 14.914], [-2.978, 2.426, 14.978], [3.679, 5.09, 15.0], [-3.538, 5.099, 14.987], [1.115, 5.968, 14.928], [1.623, 3.324, 14.971], [-0.95, 4.19, 14.892], [-4.029, 3.611, 15.946], [1.108, 1.844, 15.963], [0.079, 7.167, 15.916], [-1.454, 2.725, 15.964], [5.194, 5.394, 15.979], [-1.978, 5.394, 15.926], [2.648, 6.265, 15.962], [3.147, 3.624, 15.99], [0.599, 4.495, 15.951], [-2.476, 3.904, 16.924], [-5.079, 4.775, 16.944], [-4.564, 2.11, 16.913], [0.099, 3.014, 17.036], [-7.078, 3.024, 16.997], [-0.416, 5.704, 16.903], [-1.97, 1.254, 17.017], [-2.974, 6.587, 16.956], [2.098, 4.818, 16.961], [-7.106, 3.007, 19.115], [-2.007, 1.246, 19.138], [-2.977, 6.546, 19.091], [-4.507, 2.17, 19.095], [2.164, 4.765, 19.164], [-5.022, 4.794, 19.122], [-0.403, 5.702, 19.046], [0.009, 3.071, 19.179], [-2.481, 3.962, 19.063]]}}], "notes_on_the_results": {"notes": ["in all of its cells the two crystals have mixed, so the interface isn't abrupt: the barrier there is that of the mixed layer found, and not of the contact's own crystal and face, and the interface energy includes the heat of that reaction, as far as this thin cell and short search let it go", "the search could add or remove atoms at the chemical potentials given, as if from a reservoir, and the interface energy includes what that gained; had the two crystals been their only source, with pure elements left over, the same cells would give 0.08 J/m², or less if those elements reacted in turn"]}, "run_times": ["structure search with the learned potential PET-MAD, 2 runs (95 to 203 atoms): 388 to 1,508 s each on 16 vCPUs (AMD EPYC).", "r²SCAN relaxation in our DFT code, 2 runs (95 to 203 atoms): 335 to 565 s each on 16 vCPUs (AMD EPYC).", "r²SCAN single point in our DFT code (95 atoms): 515 s on 16 vCPUs (AMD EPYC).", "r²SCAN single point in our DFT code (203 atoms): 319 s on 16 vCPUs (AMD EPYC)."]}